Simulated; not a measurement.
{"formula": "Sr3CoScO6", "space_group": "R-3c", "property": "spin–orbit splittings at the band edges", "method": {"name": "r²SCAN with spin–orbit coupling", "program": "dft", "known_error": "In our tests on 11 semiconductors with no atom heavier than tellurium, r²SCAN's split-off energies were typically 5% under the measured ones (in Carrier and Wei, arXiv:cond-mat/0403409), while its gaps are usually too narrow, and its spin splittings have had only one test against measurement (Sakano et al., arXiv:1205.3005)."}, "notes": ["The bands, and so the gap, were made self-consistent with spin–orbit coupling, with no atom moved.", "The crystal has an inversion, which with time reversal keeps every level twofold, so no band's spins are split.", "Coordinates of k are in the reciprocal axes of the conventional cell.", "The remaining notes are on the crystal's structure and ground state.", "In a compound of low-spin Fe, Co or Ni without moments, the gap in r²SCAN+U can be too wide as well as too narrow."], "structure": {"cell": {"a": 9.62, "c": 10.743}, "sites": [["Sr", "18e", 0.3685, 0, 0.25], ["Co", "6b", 0, 0, 0], ["Sc", "6a", 0, 0, 0.25], ["O", "36f", 0.02, 0.1687, 0.3869]], "relaxed_in": "r²SCAN+U (U = 2.3 eV on Co)", "starting_structure": "a guess, made by putting other elements into another crystal's structure, and relaxing or resizing it with learned potentials"}, "values": {"r²SCAN_gap_without_the_coupling_eV": 2.41, "r²SCAN_gap_with_the_coupling_eV": 2.4, "valence_top_at": "Γ", "conduction_bottom_at": "near k = (0.38, 0, 0.19)", "valence_spin_splitting_meV": 0, "valence_spin_splitting_coefficient_α_eV_Å": 0, "conduction_spin_splitting_meV": 0, "conduction_spin_splitting_coefficient_α_eV_Å": 0}, "ground_state": {"method": "r²SCAN+U", "program": "dft", "energy_above_hull_meV_per_atom": 0, "magnetic_order": "none"}, "notes_on_the_results": {"notes": ["Without the coupling, neither edge is a threefold level that lies clear of the other bands, so no split-off energy is given."]}, "run_times": {"this_property": ["r²SCAN single point, 2 runs (22 atoms): 10 s (54 k-points) and 18 s (128 k-points) on 4 vCPUs (AMD EPYC).", "r²SCAN single point with band energies (22 atoms, 54 k-points, bands at 42 k-points): 8 s on 16 vCPUs (AMD EPYC).", "r²SCAN single point with band energies, 2 runs (22 atoms, 54 k-points): 12 s (bands at 12 k-points) and 21 s (bands at 26 k-points) on 4 vCPUs (AMD EPYC).", "r²SCAN+SOC single point with band energies (22 atoms, 54 k-points, with a search for the band edges over many further k-points): 15 s on 16 vCPUs (AMD EPYC).", "Together these used 10 vCPU-minutes."]}}